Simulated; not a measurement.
{"formula": "SrNi2Ge2", "space_group": "I4/mmm", "property": "electric field gradients and quadrupole couplings", "method": {"name": "r²SCAN", "program": "our DFT code", "known_error": "In our tests on 74 crystals, 83 quadrupole couplings of various elements lay typically 10% from the measured ones, and within 25% four times in five, though small ones can be far off."}, "notes": ["The gradients are for atoms at rest. Vzz is the tensor's principal value of largest size. A coupling is the size of eQVzz/h, for the isotope's tabulated quadrupole moment Q (Stone, IAEA, INDC(NDS)-0833, 2021).", "The gradient at Ni is less sure than the known error says. In our repeats of gradients over 0.3 × 10²¹ V/m² that passed our other checks, our DFT code's and VASP's sizes differed by over a quarter at 17 of 48 sites of Ni and 12 of 44 of Ir, against 4% of all others."], "caution": "Some of these results are doubtful; see the notes after them.", "values": {"sites": {"Sr": {"Vzz_1e21_V_per_m2": -2.5, "asymmetry": 0.0, "isotope": "87Sr", "quadrupole_coupling_size_MHz": 18.5, "highest_NQR_line_MHz": 3.08}, "Ni": {"Vzz_1e21_V_per_m2": 0.41, "asymmetry": 0.0, "isotope": "61Ni", "quadrupole_coupling_size_MHz": 1.62, "highest_NQR_line_MHz": 0.811}, "Ge": {"Vzz_1e21_V_per_m2": 9.97, "asymmetry": 0.0, "Vzz_axis": "along c", "isotope": "73Ge", "quadrupole_coupling_size_MHz": 47.2, "highest_NQR_line_MHz": 7.87}}}, "structure": {"cell": {"a": 4.15, "c": 10.358}, "sites": [["Sr", "2a", 0, 0, 0], ["Ni", "4d", 0, 0.5, 0.25], ["Ge", "4e", 0, 0, 0.357]], "relaxed_in": "r²SCAN", "starting_structure": "a calculated one from the Materials Project"}, "ground_state": {"method": "r²SCAN", "program": "our DFT code", "energy_above_hull_meV_per_atom": 0, "magnetic_order": "none"}, "notes_on_the_results": {"notes": ["By Löwdin's projections, Ge's p orbital along the axis of Vzz holds 0.91 electrons, and the two across it 1.08 each on average. These counts move charge from anions to cations, so they compare only between sites with like neighbours, and to about 0.03 electron. So small an imbalance says little about the gradient.", "At Sr and Ni, a coarser mesh of k-points may change the gradient by up to a quarter, or by 0.04 × 10²¹ V/m² where it is small."]}, "run_times": {"this_property": ["Our DFT code, r²SCAN single point with electric field gradients, 2 runs (5 atoms): 19 s (2,025 k-points) and 32 s (4,608 k-points) on 4 vCPUs (Intel Xeon).", "Our DFT code, r²SCAN single point (5 atoms, 972 k-points): 8 s on 4 vCPUs (AMD EPYC).", "Together these used 3.9 vCPU-minutes."]}}